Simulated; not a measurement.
{"formula": "C13H18BF4NO2", "space_group": "P2_1", "property": "band gap", "method": {"name": "HSE06, without phonons or spin–orbit coupling, but for the values that name the coupling", "program": "dft", "known_error": "In our tests on crystals of molecules or rare-gas atoms, HSE06's gap was 2 to 4.6 eV narrower than our G₀W₀'s and 3.8 narrower than one measured band gap, though 0.3 above one edge of absorption."}, "notes": ["Coordinates of k are in the reciprocal axes of the conventional cell."], "values": {"band_gap_eV": 5.37, "gap_type": "indirect, but nearly direct", "valence_top_at": "zone-boundary point k = (0.5, 0, −0.5)", "conduction_bottom_at": "Γ", "least_direct_gap_eV": 5.4, "least_direct_gap_at": "zone-boundary point k = (0, 0, 0.5)", "band_gap_with_spin_orbit_eV": 5.37}, "structure": {"cell": {"a": 5.472, "b": 7.37, "c": 17.045, "beta": 90.89}, "sites": [["C", "2a", 0.0242, 0, 0.2865], ["C", "2a", 0.0001, 0.7884, 0.9445], ["C", "2a", 0.0097, 0.2841, 0.3479], ["C", "2a", -0.0013, 0.7352, 0.8663], ["C", "2a", 0.0697, 0.088, 0.3667], ["C", "2a", 0.1959, 0.743, 0.9937], ["C", "2a", 0.1933, 0.6369, 0.8355], ["C", "2a", 0.2049, 0.5959, 0.7491], ["C", "2a", 0.2322, 0.7714, 0.6969], ["C", "2a", 0.291, 0.945, 0.7393], ["C", "2a", 0.3882, 0.6413, 0.9643], ["C", "2a", 0.386, 0.5889, 0.8859], ["C", "2a", 0.417, 0.6091, 0.1881], ["H", "2a", 0.0026, 0.354, 0.7103], ["H", "2a", 0.0416, 1.0364, 0.599], ["H", "2a", 0.0588, 0.5351, 0.5903], ["H", "2a", 0.1511, 0.3663, 0.0328], ["H", "2a", 0.137, 0.8645, 0.5445], ["H", "2a", 0.155, 0.2725, 0.1713], ["H", "2a", 0.1491, 0.3431, 0.3105], ["H", "2a", 0.1602, 0.4058, 0.4473], ["H", "2a", 0.182, 0.0251, 0.2494], ["H", "2a", 0.1964, 0.7864, 0.0545], ["H", "2a", 0.2547, 0.0675, 0.3893], ["H", "2a", 0.2325, 0.5857, 0.1659], ["H", "2a", 0.3791, 0.7462, 0.6555], ["H", "2a", 0.3645, 0.511, 0.7391], ["H", "2a", 0.4206, 0.7216, 0.2295], ["H", "2a", 0.456, 0.1346, 0.8593], ["H", "2a", 0.461, 0.0128, 0.137], ["H", "2a", 0.4587, 0.1028, 0.9981], ["B", "2a", 0.4986, 0.1994, 0.5722], ["O", "2a", 0.1515, 0.0725, 0.7433], ["O", "2a", 0.4854, 0.4443, 0.2285], ["N", "2a", 0.0038, 0.9061, 0.5825], ["F", "2a", 0.2804, 0.2294, 0.5296], ["F", "2a", 0.2985, 0.7319, 0.476], ["F", "2a", 0.4921, 0.5154, 0.4056], ["F", "2a", 0.4931, 0.81, 0.3624]], "relaxed_in": "r²SCAN+rVV10", "starting_structure": "a measured one from the Crystallography Open Database"}, "ground_state": {"method": "r²SCAN+rVV10", "program": "dft", "energy_above_hull_meV_per_atom": 127, "band_gap_eV": 4.59, "magnetic_order": "none"}, "notes_on_the_results": {"notes": ["Spin–orbit coupling doesn't change the gap in r²SCAN on this structure, and so is taken not to change HSE06's.", "The remaining notes are on the crystal's structure and ground state.", "Its volume ends 5% smaller than in the measured structure from which it began. The calculation leaves out thermal and zero-point expansion."]}, "run_times": {"this_property": ["HSE06 single point with band energies (78 atoms, 8 k-points, bands at 4 k-points): 94 s on 16 vCPUs (Intel Xeon).", "r²SCAN single point, 2 runs (78 atoms): 13 s (12 k-points) and 22 s (75 k-points) on 16 vCPUs.", "r²SCAN single point with band energies, 2 runs (78 atoms, 12 k-points): 17 s (bands at 30 k-points) and 25 s (bands at 43 k-points) on 16 vCPUs (AMD EPYC).", "r²SCAN+SOC single point with band energies (78 atoms, 12 k-points, with a search for the band edges over many further k-points): 5.2 min on 16 vCPUs (Intel Xeon).", "Together these used 2.2 vCPU-hours.", "Of these, the runs added for a study of the band edges with spin–orbit coupling (methods run: r²SCAN, r²SCAN+SOC) used 1.7 vCPU-hours.", "A calculation may also rest on runs that weren't added for it."]}}